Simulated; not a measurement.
{"formula": "Cu2InGaS4", "space_group": "I-4", "property": "point defect", "of": {"defect": "interstitial H"}, "method": {"name": "r²SCAN supercell at one k-point, searched from several starting structures in PBEsol, corrected for its size, and set against HSE06's band edges", "program": "VASP 6.6.1, with our DFT code for the band edges and the permittivity, and pydefect 0.10.1 for the correction", "known_error": "Hydrogen's levels were 0.07 eV from measured ones on average in eight semiconductors; formation energies were 0.5 eV off for Schottky and Frenkel pairs, nearly all in halides, and a like calculation of neutral oxygen vacancies was 0.8 eV off."}, "notes": ["Charges from +1 to −1 were calculated, in a supercell of 48 atoms whose images lie 10.1 Å apart. There, at one mean-value k-point, away from Γ, VASP relaxed eleven defect structures with PBEsol, and then, with r²SCAN, the best at each charge that the defect held. A relaxation stops, often at its first step in the second functional, once it is predicted to gain under 4 meV more in the first or 8 meV in the second, and that gain is counted. One that runs out of steps may have up to 50 meV left. The size correction (after Kumagai and Oba) uses a static permittivity of 10.3 to 10.9 by axis.", "H₂ is taken as no richer than at 1000 K and 1 bar, and all else is at 0 K. Steam and hydrogen's other gaseous compounds are counted only as solids at 0 K, so in a crystal that hydrogen reduces easily the true formation energy is higher.", "Only its likeliest places were calculated, so a lower one may have been missed. Only the nearest neighbours are listed, so longer bonds may be left out.", "The remaining notes are on the crystal's structure and ground state.", "r²SCAN puts Cu's and Ag's filled d levels too high, so such a compound's gap is typically 0.6 to 1.1 eV too narrow, and can close."], "values": {"host_band_gap_eV": 1.67, "stable_charges": [1, -1], "transition_levels": [{"charges": "+1/-1", "above_valence_band_eV": 1.25, "below_conduction_band_eV": 0.42}], "formation_energy_with_fermi_level_at_valence_band_top_eV": {"+1": 0.86, "0": 2.3, "-1": 3.35}, "formation_energy_with_fermi_level_in_mid_gap_eV": 1.7, "growth_for_these_energies": {"favours_the_defect": "most", "chemical_potentials_from_elements_at_0_K_eV": {"H": -0.71}, "in_equilibrium_with": ["H₂ gas at 1000 K and 1 bar"]}, "capture_of_a_carrier": {"charge_before": -1, "captures": "hole", "zero_phonon_line_eV": 1.05, "relaxation_energy_eV": 0.42, "mean_phonon_energy_meV": 21, "huang_rhys_factor": 19.7, "classical_barrier_to_nonradiative_capture_eV": 0.24, "emission_peak_if_radiative_eV": 0.64, "emission_width_at_300_K_eV": 0.35}}, "structure": {"cell": {"a": 5.416, "c": 10.839}, "sites": [["Cu", "2a", 0, 0, 0], ["Cu", "2c", 0, 0.5, 0.25], ["In", "2b", 0, 0, 0.5], ["Ga", "2d", 0, 0.5, 0.75], ["S", "8g", 0.2342, 0.2363, 0.8685]], "relaxed_in": "r²SCAN", "starting_structure": "a calculated one from the Open Quantum Materials Database"}, "ground_state": {"method": "r²SCAN", "program": "our DFT code", "energy_above_hull_meV_per_atom": 4, "magnetic_order": "none"}, "notes_on_the_results": {"notes": ["Aligned by the mean electrostatic potential, HSE06's valence-band top lies 0.71 eV below r²SCAN's, and its conduction-band bottom 0.15 eV above r²SCAN's, whose gap is 0.81 eV with the supercell's settings. Unless it is said below, a deep level stays put while those edges move, so its depth changes by that edge's shift.", "The level (+1/−1) takes more than one electron at once (negative U), and there the charge 0 lies 0.19 eV higher.", "At a charge of +1, it has 1 S at 1.39 Å, and one Cu atom has moved 0.7 Å away from it. At a charge of −1, it has 1 Ga at 1.70 Å and 1 In at 1.97 Å.", "At a charge of −1 the defect can capture a hole from the valence-band top, which frees 1.05 eV. The atoms then move, by 6.9 amu^½ Å in mass-weighted distance, and give 0.42 eV to phonons, so the emission peaks at 0.64 eV. Of that relaxation, 0.05 eV is the correction for the cell's size, mostly for the ions' polarisation beyond it. The motion and its forces are only those within the cell. By the forces that set off that motion, the phonons' mean energy is 21 meV, and so the Huang–Rhys factor is 20. That makes the band 0.22 eV wide at half its height in the cold, and 0.35 eV at 300 K. The two states' parabolas cross 0.24 eV up, which is the classical barrier to capture without light. Any error in HSE06's gap passes into these energies. This capture is at the level (0/−1), 1.05 eV above the valence-band top and 0.62 eV below the conduction-band bottom. That isn't among the levels above, since the state at a charge of 0 misses being stable by 0.19 eV where it comes nearest. In that state, with one unpaired electron and 50% of the atoms' spin on one Cu and one H, it has 1 Cu at 1.63 Å. Stiff modes rule the phonons' mean energy, so the Huang–Rhys factor is a lower bound. In our tests in GaN, this method's emission peaks were 0.15 to 0.9 eV too low."]}, "run_times": {"this_property": ["Our DFT code, r²SCAN single point (8 atoms, 75 k-points): 11 s on 4 vCPUs (AMD EPYC).", "Our DFT code, HSE06 single point (8 atoms, 5×5×5 k-mesh): 37 s on 16 vCPUs (AMD EPYC).", "Our DFT code, r²SCAN single point with band energies (8 atoms, 128 k-points, bands at 4 k-points): 14 s on 4 vCPUs (AMD EPYC).", "Our DFT code, r²SCAN DFPT Γ-point phonons, permittivity and Born charges with their ground state (8 atoms, 245 k-points, further k-points of its own for the field's response): 67 s on 16 vCPUs (AMD EPYC).", "pydefect, finite-size charge corrections, 17 runs: 2 to 5 s each on 4 vCPUs (AMD EPYC), summing to 49 s.", "Its runs, timed or not, include those on the perfect crystal, and any on an element, but not those behind its hull of competing phases."]}}